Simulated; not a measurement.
{"formula": "Ca3Al2As4", "space_group": "Pnnm", "property": "Bader charges", "method": {"name": "r²SCAN, with Bader's analysis of the density", "program": "our DFT code", "known_error": "In our tests on over 100 crystals, our DFT code's and VASP's mean charges of an element differed by 0.01 e in the median, and by about 0.3 e at most, in perchlorates, where our DFT code's match a calculation with all the electrons."}, "notes": ["A Bader charge is not an oxidation state: in a salt it's usually smaller, and in an alloy it also counts how the atoms share the space.", "Our own script averages the atoms' charges, and gives any maximum of the density on a bond between two like atoms of a non-metal or metalloid to those atoms.", "The remaining notes are on the crystal's structure and ground state.", "The gap in r²SCAN is typically 20 to 30% too narrow, by our tests."], "structure": {"cell": {"a": 6.719, "b": 15.662, "c": 4.123}, "sites": [["Ca", "2a", 0, 0, 0], ["Ca", "4g", 0.2898, 0.1995, 0], ["Al", "4g", 0.1247, 0.4177, 0], ["As", "4g", 0.2387, 0.5679, 0], ["As", "4g", 0.2556, 0.8376, 0]], "relaxed_in": "r²SCAN", "starting_structure": "a calculated one from the Alexandria database"}, "values": {"mean_charges_e": {"Ca": 1.44, "Al": 2.0, "As": -2.08}, "mean_basin_volumes_Å3": {"Ca": 14.4, "Al": 7.8, "As": 39.6}}, "ground_state": {"method": "r²SCAN", "program": "our DFT code", "energy_above_hull_meV_per_atom": 0, "magnetic_order": "none"}, "run_times": {"this_property": ["Our DFT code, r²SCAN single point with Bader charges (18 atoms, 100 k-points): 35 s on 4 vCPUs (AMD EPYC)."]}}